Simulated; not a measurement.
{"formula": "Sr4AsSe2Cl", "space_group": "I4/mmm", "property": "effective masses", "method": {"name": "r²SCAN+rVV10 without spin–orbit coupling or phonons, as the bare bands' conductivity masses, averaged over each edge's carriers at 300 K", "program": "The DFT code and BoltzTraP2 26.3.1", "known_error": "In our tests against HSE06 with spin–orbit coupling, r²SCAN's mean masses were 8% off for the electrons of 12 semiconductors and 13% off for the holes of nine, which were mostly too light."}, "notes": ["A carrier's mass is the harmonic mean over directions.", "The distance to the next band is the least at one k-point, among the states within 0.1 eV of the edge.", "Spin–orbit coupling splits a degenerate valence top, and can make the holes' density-of-states mass lighter.", "Coordinates of k are in the reciprocal axes of the conventional cell.", "The remaining notes are on the crystal's structure and ground state.", "The gap in r²SCAN+rVV10 is typically 20 to 30% too narrow, by our tests."], "values": {"electron_mass_mₑ": 0.4, "electron_masses_by_direction_mₑ": {"in the ab plane": 0.39, "along c": 0.44}, "electron_density_of_states_mass_mₑ": 0.78, "effective_density_of_conduction_states_at_300_K_per_cm3": 1.7e+19, "conduction_bottom_at": "Γ", "distance_to_the_next_conduction_band_eV": 0.0, "hole_mass_mₑ": 0.63, "hole_masses_by_direction_mₑ": {"in the ab plane": 0.52, "along c": 1.1}, "hole_density_of_states_mass_mₑ": 1.0, "effective_density_of_valence_states_at_300_K_per_cm3": 2.6e+19, "valence_top_at": "zone-boundary point k = (0, 0, 1)", "distance_to_the_next_valence_band_eV": 0.0}, "structure": {"cell": {"a": 6.209, "c": 12.579}, "sites": [["Sr", "4c", 0, 0.5, 0], ["Sr", "4e", 0, 0, 0.2388], ["As", "2a", 0, 0, 0], ["Se", "4d", 0, 0.5, 0.25], ["Cl", "2b", 0, 0, 0.5]], "relaxed_in": "r²SCAN+rVV10", "starting_structure": "a calculated one from the Alexandria database"}, "ground_state": {"method": "r²SCAN+rVV10", "program": "dft", "energy_above_hull_meV_per_atom": 3, "magnetic_order": "none"}, "notes_on_the_results": {"notes": ["Two bands meet at the valence top, to within 5 meV."]}, "run_times": {"this_property": ["r²SCAN+rVV10 single point with band energies (8 atoms, 36 k-points, bands at 30 k-points): 11 s on 4 vCPUs (Intel Xeon).", "r²SCAN+rVV10 single point with band energies, 5 runs (8 atoms, 36 k-points): from 5 s (bands at 179 k-points) to 9 s (bands at 320 k-points) on 16 vCPUs, summing to 36 s.", "BoltzTraP2, band interpolation and Boltzmann transport (8 atoms, 6 bands, 449 irreducible k-points): 11 s on 4 vCPUs (Intel Xeon).", "Together these used 11 vCPU-minutes."]}}